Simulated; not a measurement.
{"formula": "MgMnSc2O6", "space_group": "R-3", "property": "magnetic ground state among collinear orders", "method": {"name": "r²SCAN+U (U = 1.7 eV on Mn)", "program": "dft", "known_error": "On oxides and halides with a U in our tests, it told rightly whether a magnet has a net moment or is an antiferromagnet in 158 of 184, missed measured ordered moments by 0.3 μB on average, and gave an order to 10 of 11 that really have none. Its competing phases and elements may have used any of our builds. Put on one zero, their energies agreed within 0.13 meV per atom in nine of ten, but about one magnetic run in fifty ended in another state."}, "notes": ["The moments are spins alone, and a site's is that within a sphere whose radius is about 0.4 of its atom's shortest bond.", "In our tests on oxides, the gap in r²SCAN with a U missed measured ones by 0.5 eV on average, and was about as often too wide as too narrow."], "caution": "Some of these results are doubtful; see the notes after them.", "values": {"magnetic_order": "ferromagnetic", "kind_of_order_is_decided_in_this_method": true, "net_moment_μB_per_formula_unit": 3.0, "magnetisation_T": 0.33, "site_moments_μB": {"Mn": 2.61}, "list_of_orders": [{"order": "parallel spins", "energy_meV_per_magnetic_atom": 0}, {"order": "spins opposed in 2/3 of the Mn–Mn pairs at 5.27 Å and 1/3 at 5.34 Å", "energy_meV_per_magnetic_atom": 0.9}, {"order": "spins opposed in 1/3 of the Mn–Mn pairs at 5.27 Å and 1/3 at 5.34 Å", "energy_meV_per_magnetic_atom": 1.0}, {"order": "spins opposed in 2/3 of the Mn–Mn pairs at 5.27 Å and 2/3 at 5.34 Å", "energy_meV_per_magnetic_atom": 2.1}]}, "structure": {"cell": {"a": 5.269, "c": 13.18}, "sites": [["Mg", "3a", 0, 0, 0], ["Mn", "3b", 0, 0, 0.5], ["Sc", "6c", 0, 0, 0.2855], ["O", "18f", 0.0295, 0.2997, 0.5878]], "relaxed_in": "r²SCAN+U (U = 1.7 eV on Mn)", "starting_structure": "a calculated one from the Alexandria database"}, "ground_state": {"method": "r²SCAN+U", "program": "dft", "energy_above_hull_meV_per_atom": 92}, "notes_on_the_results": {"notes": ["By their coarse meshes of k-points, the list's energies can be several meV off.", "This is the lowest state found from six collinear starts. The list's distances and energies, per Mn, are from rougher runs with fewer k-points, on the structure relaxed from parallel spins. With the full k-points, and relaxed only where that promised a gain, the best other state lies 0.9 meV per Mn higher. The list leaves out further states, from +3.2 up."]}}